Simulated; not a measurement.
{"formula": "Mg6AuSn", "space_group": "P4/mmm", "property": "Mössbauer parameters", "of": {"nucleus": "197Au"}, "method": {"name": "r²SCAN", "program": "dft", "known_error": "Those of linear gold(I) were 11 to 38% too small, and those of square-planar gold(III) up to 1.9 mm/s off, most of all where the measured one is near zero."}, "notes": ["Spin–orbit coupling is left out, which can move the gradients at and beside Au and Sn. In our tests it moved some heavy elements' by next to nothing, and Bi's in Bi₂Se₃ by over half.", "The line was fitted to shifts from −1.47 to +2.45 mm/s, so one outside that range may be further off."], "structure": {"cell": {"a": 4.333, "c": 8.724}, "sites": [["Mg", "1a", 0, 0, 0], ["Mg", "1b", 0, 0, 0.5], ["Mg", "4i", 0, 0.5, 0.2354], ["Au", "1c", 0.5, 0.5, 0], ["Sn", "1d", 0.5, 0.5, 0.5]], "relaxed_in": "r²SCAN", "starting_structure": "a calculated one from the Alexandria database"}, "values": {"sites": {"Au": {"isomer_shift_mm_per_s": null, "quadrupole_splitting_mm_per_s": -0.62, "Vzz_1e21_V_per_m2": -5.81, "asymmetry": 0, "Vzz_axis": "along c"}}}, "ground_state": {"method": "r²SCAN", "program": "dft", "energy_above_hull_meV_per_atom": 82, "magnetic_order": "none"}, "notes_on_the_results": {"notes": ["The parameters are for atoms at rest. Velocities are for the γ ray of 77.3 keV. The splitting has the sign of eQVzz, for the ground level's tabulated quadrupole moment Q of +547 mb (Stone, IAEA, INDC(NDS)-0833, 2021).", "At Au the isomer shift comes out as +4.73 mm/s.", "By Löwdin's projections in the DFT code, Au's d orbitals hold 9.81 electrons, and dxy + dx²−y² − (dxz + dyz)/2 − dz² is 0.00, with z along the axis of Vzz. These counts move charge from anions to cations, so they compare only between sites with like neighbours, and to about 0.03 electron. A positive imbalance makes Vzz more positive, but uneven p orbitals, which aren't counted, often outweigh it.", "The isomer shift is against a source in Pt, from the density at the nucleus by a straight line that is fitted to the measured shifts of 12 sites. It misses those by nearly a fifth of their range, so the shift isn't given as a value."]}, "run_times": {"this_property": ["r²SCAN single point with electric field gradients (8 atoms, 2,352 k-points): 44 s on 4 vCPUs (Intel Xeon).", "r²SCAN single point with electric field gradients on a coarser k-mesh as a check (8 atoms, 1,152 k-points): 29 s on 4 vCPUs (Intel Xeon).", "r²SCAN single point (8 atoms, 512 k-points): 14 s on 4 vCPUs (AMD EPYC).", "Together these used 5.8 vCPU-minutes."]}}